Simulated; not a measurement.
{"material": "amorphous SiO₂/largely crystalline HfO₂ with an oxide layer of Tl, at 10.9×10¹⁴ cations/cm²", "family": "thinner and thicker dipole layers between amorphous silica and largely crystalline hafnia", "design": {"dopant": "Tl", "codopant": null, "share": 50, "cations": 12}, "added_cations_1e14_per_cm2": {"Tl": 10.88}, "method": "Learned potentials made this structure. NEP89 quenched the two films, and PET-MAD relaxed them, and then, with every mass set to 25 u, melted the middle of the stack at 5000 K, held it at 3200 K for 4.5 ps, cooled it to 1400 K in 9 ps and then to 100 K, and relaxed it. r²SCAN at 500 eV (PAW, Γ point, dipole correction) then relaxed it for up to 12 steps, towards 0.12 eV/Å. Atoms tagged 0 stayed where the potentials put them, and those tagged 2 moved as one body. The undoped stacks' and crystalline oxides' values were calculated beforehand in the DFT code, with the same PAW files. A threshold shift is the vacuum step of a blank, which is the same stack with a layer of HfO₂, less this stack's. The blank's layer has as many cations as this one. What HSE06 adds to the blank is taken from a blank with eight. No cell was tested for whether bonds still join the silica to the hafnia.", "check_against_measurements": "At this dose the method failed its check. With La, Al and Y, mean shifts from the blank were 0.37 V off, where predicting no shift gives 0.29, though the three came out in the measured order. From the stack with no layer, which wasn't the check's zero, they were 0.20 V off. The measured values were interpolated or scaled from other doses, and the other elements and quantities are unchecked at this one. No measured shift was compared for Tl.", "limits": "There is no silicon channel, gate metal or fixed charge, and the layer was put at the interface by hand. The potentials have no explicit long-range electrostatics. PET-MAD's energies favour large dipoles more than r²SCAN's do, so it probably exaggerates differences between layers. The slab's free faces can set its gap. The melt's height is fixed by an assumed volume for each oxide, which the added thickness mostly repeats.", "note": "This is one small glass. Its step scatters from glass to glass by 0.6 to 1.2 V, depending on the layer, so only the mean of many is a prediction. A state's shares are as the DFT code divides it among the atoms, and another division would give other shares.", "zero_of_the_shifts": "The blank only adds HfO₂ to HfO₂, which should shift nothing, yet its vacuum step lies 0.41 ± 0.05 V from that of the stack with no layer, for an unknown cause. So the zero of these shifts is unsure by about that much, and those from the blank were mostly more negative than the measured ones.", "threshold_shift_of_all_cells_V": {"mean": -1.462, "standard_error": 0.076, "cells": 119, "mean_from_the_stack_with_no_layer": -1.042}, "r2SCAN": {"vacuum_step_hafnia_less_silica_eV": -0.432, "slab_gap_eV": 2.657, "highest_filled_state_shares": {"O": 0.64, "Si": 0.0, "Hf": 0.03, "Tl": 0.33}, "lowest_empty_state_shares": {"O": 0.26, "Si": 0.01, "Hf": 0.03, "Tl": 0.7}, "threshold_shift_V": -1.346, "largest_force_left_eV_per_angstrom": 0.115, "dopants": {"Tl": {"effective_coordination_number": 2.52, "oxygen_bond_angstrom": 2.518, "share_of_its_oxygens_on_Si": 0.32, "share_of_its_oxygens_on_Hf": 0.68}}, "Si_O_Si_bridges": 46, "oxygens_on_one_Si": 4, "O_O_bonds": 0}, "structure_from_the_learned_potentials": {"cell_angstrom": [10.5, 10.5, 30.0], "elements": "O O O Si O O Si Si O O O O O O Si O O Si Si O O O Si O O Si Si Si Si O O O Si Si O O O O O O O O O Si O Si O O O O O O Si Si Si O Si O Si O Si O O Si O Si Si O O O O O O O Hf O O O Hf O O O Hf O O O O Hf Hf Hf O Hf Hf Hf O Hf Hf O Hf O Hf Hf O O O Hf Hf O O O O O Hf O O O Hf O O O Hf Hf O Hf O Hf Hf O O O O O O O O O Hf O O O O O O O Tl O Tl O O Tl Tl O Tl O O Tl Tl Tl Tl Tl Tl Tl", "tags": "001010111011001110000110000011110101011110001100110011000111111100001100212122211211121222112121112111212212211112122212222121111112221122221212111111111111111111", "positions_angstrom": [[1.993, 1.491, 8.637], [4.124, 2.274, 7.24], [0.969, 6.779, 12.318], [9.264, 4.665, 5.715], [8.607, 8.859, 9.708], [5.684, 2.677, 5.208], [4.782, 10.137, 9.278], [3.956, 4.274, 10.824], [8.263, 0.887, 10.137], [8.797, 4.752, 7.27], [7.398, 7.992, 11.842], [0.322, 5.711, 9.307], [2.145, 7.383, 7.7], [10.11, 0.345, 8.392], [6.69, 5.575, 10.094], [9.931, 8.852, 12.124], [3.552, 3.717, 9.361], [0.971, 0.713, 7.629], [4.201, 2.12, 5.634], [4.209, 0.537, 5.272], [8.827, 8.846, 5.725], [4.088, 2.939, 11.741], [8.694, 10.327, 8.988], [0.707, 1.694, 6.346], [6.186, 9.282, 5.704], [2.077, 8.446, 6.467], [9.853, 7.606, 6.035], [4.667, 9.713, 6.093], [4.83, 1.554, 11.371], [4.406, 8.265, 12.432], [8.26, 5.553, 10.648], [6.59, 4.564, 8.843], [0.854, 7.152, 8.664], [9.712, 4.851, 10.153], [7.365, 2.613, 7.339], [5.397, 5.1, 10.986], [4.688, 10.034, 7.681], [3.596, 9.364, 10.064], [6.725, 3.682, 19.818], [0.92, 8.112, 9.967], [1.95, 9.262, 12.079], [10.065, 7.369, 7.661], [2.804, 2.816, 5.061], [7.881, 3.848, 8.257], [4.739, 1.198, 9.781], [7.917, 1.208, 11.709], [1.689, 9.894, 7.072], [1.978, 3.761, 7.338], [0.102, 4.448, 11.456], [1.521, 4.424, 13.624], [3.549, 8.567, 5.792], [7.71, 10.076, 7.728], [3.541, 9.351, 11.714], [1.369, 5.202, 12.261], [2.926, 2.761, 8.207], [8.186, 3.61, 5.042], [1.425, 3.113, 5.952], [6.144, 9.586, 9.969], [8.447, 8.835, 12.812], [7.907, 10.369, 12.645], [7.16, 8.376, 10.274], [8.892, 2.279, 12.354], [6.368, 1.734, 11.814], [0.809, 8.215, 11.592], [9.304, 6.249, 5.299], [7.235, 2.443, 5.717], [7.643, 9.903, 6.118], [7.726, 0.898, 5.426], [9.046, 3.557, 9.392], [2.76, 5.188, 11.376], [0.268, 4.088, 5.382], [0.856, 7.983, 5.484], [8.33, 4.83, 24.905], [6.722, 9.813, 19.18], [1.786, 3.078, 24.529], [1.527, 10.029, 19.169], [8.328, 1.331, 24.901], [0.314, 10.079, 23.144], [9.701, 8.328, 23.43], [4.219, 1.296, 21.308], [5.401, 4.768, 17.337], [0.312, 3.08, 23.142], [5.257, 4.902, 19.327], [1.718, 1.5, 20.736], [6.951, 8.349, 21.227], [3.037, 10.085, 22.946], [9.281, 6.884, 19.097], [1.786, 10.078, 24.531], [1.787, 6.577, 24.525], [7.037, 6.578, 24.533], [4.171, 2.973, 19.263], [2.946, 3.116, 20.868], [4.452, 8.33, 23.428], [0.281, 8.311, 19.262], [3.081, 8.33, 24.898], [8.124, 10.038, 20.816], [5.503, 8.268, 19.844], [4.186, 8.374, 21.328], [7.033, 3.078, 24.53], [4.148, 6.733, 19.274], [8.296, 2.996, 20.801], [6.365, 3.231, 16.572], [0.638, 1.329, 24.958], [4.056, 0.376, 12.191], [3.081, 4.828, 24.896], [9.7, 1.328, 23.43], [0.204, 1.208, 19.402], [5.889, 8.332, 24.958], [5.562, 3.077, 23.14], [4.241, 10.058, 19.346], [9.494, 8.362, 21.228], [9.407, 10.115, 19.194], [2.788, 10.066, 20.806], [3.039, 6.58, 22.942], [1.58, 6.796, 19.01], [5.565, 6.58, 23.143], [4.448, 1.328, 23.43], [0.64, 4.831, 24.955], [0.335, 8.373, 17.206], [8.288, 10.079, 22.947], [7.036, 10.079, 24.53], [9.698, 4.829, 23.43], [8.331, 8.328, 24.903], [5.463, 1.248, 19.554], [0.64, 8.326, 24.956], [2.685, 6.541, 20.71], [8.27, 6.695, 20.79], [6.623, 6.463, 19.579], [5.442, 2.714, 14.954], [9.488, 1.231, 21.309], [9.086, 4.86, 21.264], [8.287, 6.579, 22.947], [0.315, 6.578, 23.136], [5.888, 4.828, 24.955], [6.987, 1.277, 20.845], [1.676, 8.319, 20.992], [4.452, 4.828, 23.426], [5.886, 1.328, 24.956], [3.034, 3.074, 22.943], [3.079, 1.33, 24.906], [9.453, 2.799, 19.224], [8.284, 3.082, 22.946], [8.147, 3.817, 16.083], [5.567, 10.08, 23.137], [7.99, 4.252, 13.487], [6.212, 1.602, 17.703], [0.785, 1.886, 12.285], [4.256, 4.861, 21.24], [6.482, 7.084, 9.584], [5.523, 6.846, 13.719], [0.28, 4.728, 18.369], [0.934, 1.766, 17.653], [3.083, 3.747, 15.423], [8.435, 8.323, 14.306], [1.761, 4.672, 20.542], [10.262, 2.637, 15.691], [8.117, 6.52, 16.816], [7.912, 10.292, 17.174], [5.517, 0.337, 14.573], [2.326, 7.086, 16.761], [10.454, 9.498, 15.208], [2.564, 0.2, 17.072]]}, "structure_after_r2SCAN": {"cell_angstrom": [10.5, 10.5, 30.0], "elements": "O O O Si O O Si Si O O O O O O Si O O Si Si O O O Si O O Si Si Si Si O O O Si Si O O O O O O O O O Si O Si O O O O O O Si Si Si O Si O Si O Si O O Si O Si Si O O O O O O O Hf O O O Hf O O O Hf O O O O Hf Hf Hf O Hf Hf Hf O Hf Hf O Hf O Hf Hf O O O Hf Hf O O O O O Hf O O O Hf O O O Hf Hf O Hf O Hf Hf O O O O O O O O O Hf O O O O O O O Tl O Tl O O Tl Tl O Tl O O Tl Tl Tl Tl Tl Tl Tl", "tags": "001010111011001110000110000011110101011110001100110011000111111100001100212122211211121222112121112111212212211112122212222121111112221122221212111111111111111111", "positions_angstrom": [[1.993, 1.491, 8.637], [4.124, 2.274, 7.24], [0.942, 6.757, 12.295], [9.264, 4.665, 5.715], [8.616, 8.865, 9.694], [5.684, 2.677, 5.208], [4.78, 10.121, 9.282], [3.955, 4.263, 10.827], [8.278, 0.912, 10.123], [8.797, 4.752, 7.27], [7.43, 8.072, 11.851], [0.311, 5.717, 9.309], [2.145, 7.383, 7.7], [10.11, 0.345, 8.392], [6.697, 5.573, 10.115], [9.976, 8.886, 12.079], [3.554, 3.705, 9.361], [0.971, 0.713, 7.629], [4.201, 2.12, 5.634], [4.209, 0.537, 5.272], [8.827, 8.846, 5.725], [4.074, 2.922, 11.744], [8.692, 10.336, 8.988], [0.707, 1.694, 6.346], [6.186, 9.282, 5.704], [2.077, 8.446, 6.467], [9.853, 7.606, 6.035], [4.667, 9.713, 6.093], [4.806, 1.527, 11.369], [4.486, 8.219, 12.438], [8.267, 5.545, 10.667], [6.608, 4.592, 8.836], [0.854, 7.152, 8.664], [9.714, 4.843, 10.17], [7.365, 2.613, 7.339], [5.395, 5.071, 10.969], [4.688, 10.034, 7.681], [3.631, 9.313, 10.077], [6.951, 3.493, 19.532], [0.94, 8.119, 9.956], [2.013, 9.192, 12.098], [10.065, 7.369, 7.661], [2.804, 2.816, 5.061], [7.881, 3.848, 8.257], [4.692, 1.181, 9.778], [7.918, 1.268, 11.683], [1.689, 9.894, 7.072], [1.978, 3.761, 7.338], [0.136, 4.418, 11.438], [1.566, 4.428, 13.625], [3.549, 8.567, 5.792], [7.71, 10.076, 7.728], [3.601, 9.297, 11.735], [1.381, 5.188, 12.256], [2.926, 2.761, 8.207], [8.186, 3.61, 5.042], [1.425, 3.113, 5.952], [6.165, 9.606, 9.953], [8.508, 8.904, 12.79], [8.007, 10.452, 12.641], [7.17, 8.392, 10.282], [8.811, 2.417, 12.308], [6.349, 1.717, 11.772], [0.842, 8.204, 11.584], [9.304, 6.249, 5.299], [7.235, 2.443, 5.717], [7.643, 9.903, 6.118], [7.726, 0.898, 5.426], [9.048, 3.558, 9.386], [2.759, 5.185, 11.355], [0.268, 4.088, 5.382], [0.856, 7.983, 5.484], [8.48, 4.672, 24.774], [6.894, 9.644, 19.049], [1.936, 2.919, 24.398], [1.702, 9.85, 19.011], [8.478, 1.172, 24.77], [0.464, 9.92, 23.013], [9.851, 8.169, 23.3], [4.386, 1.134, 21.171], [5.538, 4.632, 17.212], [0.462, 2.921, 23.011], [5.442, 4.743, 19.202], [1.897, 1.352, 20.55], [7.114, 8.198, 21.113], [3.187, 9.927, 22.815], [9.498, 6.661, 19.014], [1.936, 9.92, 24.401], [1.937, 6.418, 24.394], [7.187, 6.419, 24.402], [4.348, 2.805, 19.131], [3.124, 2.96, 20.738], [4.602, 8.172, 23.297], [0.439, 8.14, 19.176], [3.231, 8.172, 24.767], [8.286, 9.884, 20.69], [5.69, 8.096, 19.727], [4.345, 8.211, 21.189], [7.183, 2.919, 24.399], [4.34, 6.57, 19.145], [8.472, 2.842, 20.65], [6.612, 3.122, 16.571], [0.788, 1.17, 24.827], [4.077, 0.338, 12.199], [3.231, 4.669, 24.765], [9.85, 1.17, 23.299], [0.367, 1.036, 19.249], [6.039, 8.173, 24.827], [5.712, 2.918, 23.009], [4.407, 9.9, 19.21], [9.656, 8.207, 21.092], [9.576, 9.943, 19.068], [2.955, 9.905, 20.666], [3.189, 6.421, 22.811], [1.791, 6.676, 18.872], [5.715, 6.421, 23.012], [4.598, 1.169, 23.299], [0.79, 4.672, 24.824], [0.396, 8.146, 17.094], [8.438, 9.92, 22.816], [7.186, 9.92, 24.399], [9.848, 4.67, 23.3], [8.481, 8.17, 24.772], [5.626, 1.082, 19.416], [0.79, 8.167, 24.825], [2.873, 6.399, 20.576], [8.44, 6.525, 20.676], [6.802, 6.283, 19.5], [5.81, 2.661, 14.858], [9.651, 1.069, 21.164], [9.229, 4.692, 21.15], [8.437, 6.42, 22.816], [0.465, 6.419, 23.005], [6.038, 4.67, 24.824], [7.155, 1.131, 20.691], [1.834, 8.166, 20.881], [4.602, 4.67, 23.295], [6.036, 1.169, 24.825], [3.184, 2.915, 22.812], [3.229, 1.171, 24.775], [9.685, 2.676, 19.117], [8.434, 2.923, 22.815], [8.388, 3.696, 16.047], [5.717, 9.921, 23.006], [7.571, 4.162, 13.502], [6.351, 1.401, 17.54], [0.71, 1.905, 12.297], [4.446, 4.687, 21.109], [6.499, 7.087, 9.616], [5.773, 7.201, 14.026], [0.554, 4.537, 18.214], [1.039, 1.567, 17.461], [3.32, 3.76, 15.287], [8.478, 8.379, 14.276], [1.953, 4.526, 20.397], [10.36, 2.518, 15.486], [8.616, 6.479, 16.66], [8.116, 10.172, 17.052], [5.677, 0.297, 14.612], [2.492, 7.024, 16.653], [10.659, 9.377, 15.151], [2.756, 0.116, 16.932]]}, "run_times": ["melt and quench of 2 cells with the learned potential PET-MAD, 64 runs (162 atoms): 2,665 to 5,609 s each on 4 vCPUs (AMD EPYC, Intel Xeon).", "r²SCAN relaxation, 119 runs (162 atoms): 107 to 829 s each on 16 vCPUs (AMD EPYC, Intel Xeon).", "HSE06 single point, 4 runs (162 atoms): 426 to 900 s each on 16 vCPUs (AMD EPYC, Intel Xeon)."]}